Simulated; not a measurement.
{"formula": "Ca2AuP", "space_group": "Amm2", "property": "optical response and colour of a metal", "method": {"name": "r²SCAN", "program": "dft", "known_error": "In our tests on 21 metals, its reflectance near 633 nm missed the measured one by 4 percentage points in the median, but by 19 to 28 in copper, TiN and AuAl₂, and in an earlier test by 38 in VN."}, "notes": ["The spectrum is that of independent particles, without local fields or spin–orbit coupling. The free electrons' damping isn't calculated, but taken as 0.1 eV. The transitions between bands are smeared by 0.1 eV, and their lifetimes, which would smooth peaks and dips, are left out.", "A reflectance is a flat surface's at normal incidence, and the colour is that of its mirror reflection in daylight. They and ε are means over polarisations. The film is free-standing and has that mean ε, and the sunlight is AM1.5G. The sphere is far smaller than the wavelength, and a value for a range is a mean over photon energy.", "r²SCAN puts the filled d bands of Au too high, so any transitions from them begin too low, in a true metal by some tenths of an eV."], "caution": "Some of these results are doubtful; see the notes after them.", "values": {"unscreened_plasma_energy_of_free_electrons_eV": null, "polarisation_of_plasmon_and_onset": "none, as they are those of the mean ε", "lowest_plasmon_eV": null, "interband_onset_eV": null, "reflectance_percent": {"450 nm": 42, "550 nm": 39, "633 nm": 36, "650 nm": 36}, "permittivity_at_633_nm": {"ε1": 14, "ε2": 8.2}, "interband_ε2": {"0.5 eV": 12, "0.75 eV": 10, "1 eV": 7.7, "1.25 eV": 4.7, "1.5 eV": 3.9, "2 eV": 8.4, "3 eV": 11, "5 eV": 6.4}, "colour_CIELAB": {"L*": 69, "a*": -3, "b*": -4, "C*": 5}, "sunlight_absorbed_by_an_opaque_piece_percent": 63, "daylight_through_a_10_nm_film_percent": 32, "width_of_hyperbolic_range_eV": 0.0, "absorption_of_a_small_sphere_in_water_um2_per_um3": {"400 to 700 nm": 9.2, "700 to 1350 nm": 4.2}, "mean_interband_ε2_from_800_to_2500_nm": 7.6}, "structure": {"cell": {"a": 4.292, "b": 4.029, "c": 10.907}, "sites": [["Ca", "2a", 0, 0, 0], ["Ca", "2b", 0.5, 0, 0.278], ["Au", "2a", 0, 0, 0.7185], ["P", "2b", 0.5, 0, 0.5548]], "relaxed_in": "r²SCAN", "starting_structure": "a calculated one from the Alexandria database"}, "ground_state": {"method": "r²SCAN", "program": "dft", "energy_above_hull_meV_per_atom": 69, "magnetic_order": "none"}, "notes_on_the_results": {"notes": ["In this method it is a semimetal, whose few free carriers depend on how the Fermi level is smeared. Their plasma energy comes out about 0.8 eV (0.5 along a, 1.0 along b and 0.9 along c), which is too rough to count as a value, and the plasmon gets none either.", "Up to 8 eV, the mean ε₂ of the transitions between bands has local peaks of 12 at 0.6 eV, 19 at 2.5 eV and 14 at 3.5 eV. It is already over 1 at 0.3 eV, the lowest energy that is looked at, so no onset is given.", "At 633 nm, by axis, ε is 21 + 12i along a, 7.6 + 2.7i along b and 13 + 9.9i along c. Depending on the polarisation, it reflects 45% along a, 24% along b and 39% along c, a contrast of 22 points by the unrounded values.", "Between 0.5 and 5 eV, a small sphere of it in water absorbs with its most prominent peak at 1.13 eV, where its cross-section for each volume is 5.0 μm² per μm³ and ε is 2.3 + 7.4i for the polarisation that absorbs most. By 5 eV that cross-section has risen further, to 67. The sphere's plasmon needs ε₁ near −3.5 and a small ε₂.", "From 3.42 eV to 5.81 eV, ε₁ is negative for one polarisation and positive for another, and that is the widest of several such stretches. But to count as hyperbolic it has to be larger in size than ε₂ in both, and no such range is 0.05 eV wide. Within that stretch it comes nearest at 3.72 eV, where ε is −5.0 + 9.6i along a, 6.4 + 12i along b and −6.5 + 12i along c.", "The remaining notes are on the crystal's structure and ground state.", "Another structure of this formula, one from Alexandria in space group P2_1/m, lies 47 meV per atom below the crystal.", "The ground state's bands, in r²SCAN, touch or overlap only slightly, and that functional can close a real gap."]}, "run_times": {"this_property": ["r²SCAN single point with independent-particle optics (4 atoms, 672 k-points, 336-point k-mesh for the optics, 59 bands, k·p interpolation between the k-points): 64 s on 4 vCPUs (Intel Xeon)."]}}